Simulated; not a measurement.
{"formula": "Zr2V3Si", "space_group": "P6_3/mmc", "property": "Bader charges", "method": {"name": "r²SCAN, with Bader's analysis of the density", "program": "our DFT code", "known_error": "In our tests on over 100 crystals, our DFT code's and VASP's mean charges of an element differed by 0.01 e in the median, and by about 0.3 e at most, in perchlorates, where our DFT code's match a calculation with all the electrons."}, "notes": ["A Bader charge is not an oxidation state: in a salt it's usually smaller, and in an alloy it also counts how the atoms share the space.", "Our own script averages the atoms' charges, and gives any maximum of the density on a bond between two like atoms of a non-metal or metalloid to those atoms.", "Electrons between the atoms, as in an electride, count as an atom's unless the density has a maximum there.", "The remaining notes are on the crystal's structure and ground state.", "r²SCAN can give a metal moments that are too large, or that the real one lacks, and can choose the wrong order."], "caution": "The crystal's structure or ground state is in some doubt; see the notes after the results.", "structure": {"cell": {"a": 5.209, "c": 8.552}, "sites": [["Zr", "4f", "1/3", "2/3", 0.0563], ["V", "6h", 0.8265, 0.653, 0.25], ["Si", "2a", 0, 0, 0]], "relaxed_in": "r²SCAN", "starting_structure": "a calculated one from the Alexandria database"}, "values": {"mean_charges_e": {"Zr": 1.13, "V": -0.19, "Si": -1.68}, "mean_basin_volumes_Å3": {"Zr": 15.9, "V": 15.7, "Si": 21.6}}, "ground_state": {"method": "r²SCAN", "program": "our DFT code", "energy_above_hull_meV_per_atom": 93, "magnetic_order": "ferrimagnetic"}, "repeats": [{"of": "Bader's analysis", "report": ["The program critic2 divided VASP's r²SCAN density of our DFT code's structure among the atoms by Bader's method.", "Bader charges, in e, as each element's mean: Zr +1.10, V −0.19 and Si −1.64."]}], "notes_on_the_results": {"notes": ["The remaining notes are on the crystal's structure and ground state.", "A non-collinear magnetic order, of which none was calculated, is likely to be lower.", "In its magnetic order, a distortion shifts atoms by up to 0.02 Å, which is averaged out in the structure that is given."]}, "run_times": {"this_property": ["Our DFT code, r²SCAN single point with Bader charges (12 atoms, 500 k-points, spin-polarised): 70 s on 16 vCPUs (Intel Xeon)."]}}